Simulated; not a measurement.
{"formula": "Sr2GaAlSe5", "space_group": "Cmc2_1", "property": "point defect", "of": {"defect": "Pr on Sr's site", "site": ["Sr", "4a", 0, 0.1231, 0.3794]}, "method": {"name": "r²SCAN+rVV10 supercell at one k-point, searched from several starting structures in PBEsol, corrected for its size, and set against HSE06's band edges, with the 4f electrons of Pr held in the core, as many as Pr³⁺ has", "program": "VASP 6.6.1, with our DFT code for the band edges and the permittivity, and pydefect 0.10.1 for the correction", "known_error": "This sort of defect wasn't checked systematically, but donors' levels deeper than 0.1 eV were 0.4 eV from measured ones on average, and anion vacancies' 0.6 eV; any level at which the 4f shell of Pr gains or loses an electron is missing, and so is any charge that needs one; formation energies were 0.5 eV off for Schottky and Frenkel pairs, nearly all in halides, and a like calculation of neutral oxygen vacancies was 0.8 eV off."}, "notes": ["Charges from +1 to −1 were calculated, in a supercell of 54 atoms whose images lie 11.0 Å apart. There, at one mean-value k-point, away from Γ, VASP relaxed eleven defect structures with PBEsol, and then, with r²SCAN+rVV10, the best at each charge that the defect held. A relaxation stops, often at its first step in the second functional, once it is predicted to gain under 4 meV more in the first or 8 meV in the second, and that gain is counted. One that runs out of steps may have up to 50 meV left. The size correction (after Kumagai and Oba) uses a static permittivity of 12.5 to 16.3 by axis. Of two sites it is on the one that is lowest at a charge of +1, by 0.04 eV in PBEsol. Its other charges were started only there, and on another site its levels may differ.", "Only the nearest neighbours are listed, so longer bonds may be left out.", "The remaining notes are on the crystal's structure and ground state.", "The gap in r²SCAN+rVV10 is typically 20 to 30% too narrow, by our tests."], "caution": "Some of these results are doubtful; see the notes after them.", "structure": {"cell": {"a": 3.889, "b": 18.713, "c": 12.404}, "sites": [["Sr", "4a", 0, 0.1156, 0], ["Sr", "4a", 0, 0.1231, 0.3794], ["Ga", "4a", 0, 0.4371, 0.2329], ["Al", "4a", 0, 0.2265, 0.6575], ["Se", "4a", 0, 0.0429, 0.6222], ["Se", "4a", 0, 0.2835, 0.0216], ["Se", "4a", 0, 0.3114, 0.2926], ["Se", "4a", 0, 0.3525, 0.687], ["Se", "4a", 0, 0.4956, 0.4007]], "relaxed_in": "r²SCAN+rVV10", "starting_structure": "a calculated one from the Alexandria database"}, "values": {"host_band_gap_eV": 2.27, "stable_charges": [1, 0], "transition_levels": [{"charges": "+1/0", "above_valence_band_eV": 2.24, "below_conduction_band_eV": 0.03, "kind": "shallow donor"}], "formation_energy_with_fermi_level_at_valence_band_top_eV": {"+1": -1.27, "0": 0.97}, "formation_energy_with_fermi_level_in_mid_gap_eV": -0.13, "growth_for_these_energies": {"favours_the_defect": "most", "chemical_potentials_from_elements_at_0_K_eV": {"Pr": -3.85, "Sr": -3.61}, "in_equilibrium_with": ["the phases into which the crystal would decompose, in its place", "solid SrSe from the Materials Project", "solid SrGa₂Se₄ from OQMD", "solid GaSe from the Materials Project", "solid SrPr₂Se₄ from the Materials Project"]}}, "ground_state": {"method": "r²SCAN+rVV10", "program": "our DFT code", "energy_above_hull_meV_per_atom": 67, "magnetic_order": "none"}, "notes_on_the_results": {"notes": ["Aligned by the mean electrostatic potential, HSE06's valence-band top lies 0.32 eV below r²SCAN+rVV10's, and its conduction-band bottom 0.17 eV above r²SCAN+rVV10's, whose gap is 1.77 eV with the supercell's settings. Unless it is said below, a deep level stays put while those edges move, so its depth changes by that edge's shift.", "The level (+1/0) is shallow: no deeper state of its electron was found by a search that began in PBEsol, and a hydrogen-like model with a calculated band mass of 0.41 free-electron masses binds it by roughly 0.028 eV.", "At a charge of +1, it has 8 Se at 3.02 to 3.66 Å, where Sr had 8 Se at 3.09 to 3.69 Å.", "These energies put the crystal 67 meV per atom above its competing phases of other formulas, so it is taken as level with them, which narrows the chemical potentials' range or fixes them.", "The 4f electrons of Pr are held in the core, so any band edge, level or trapping that they would bring is left out. At a charge of −1 the extra electrons spread widely from each of the search's usual starting structures that settled in PBEsol, whose conduction band lies too low. A DX centre isn't ruled out.", "With the Fermi level less than 1.27 eV above the valence-band top its energy is below zero, so it would form until it had pushed the Fermi level back. No growth is in equilibrium with so unstable a crystal. Its own atoms' chemical potentials are on average 0.07 eV higher than those that are used, and one element's may be many times that, which would shift the formation energies, but not the levels."]}, "run_times": {"this_property": ["Our DFT code, r²SCAN single point, 2 runs (18 atoms): 13 s (20 k-points) and 39 s (80 k-points) on 4 vCPUs (AMD EPYC).", "Our DFT code, r²SCAN single point with band energies (18 atoms, 20 k-points, bands at 48 k-points): 17 s on 16 vCPUs (AMD EPYC).", "Our DFT code, r²SCAN single point with band energies, 2 runs (18 atoms): 20 s (20 k-points, bands at 8 k-points) and 31 s (81 k-points, bands at 4 k-points) on 4 vCPUs (AMD EPYC).", "Our DFT code, HSE06 single point with band energies (18 atoms, 20 k-points, bands at 1 k-point): 3.3 min on 16 vCPUs (AMD EPYC).", "Our DFT code, r²SCAN DFPT Γ-point phonons, permittivity and Born charges with their ground state (18 atoms, 40 k-points, further k-points of its own for the field's response): 2.8 min on 16 vCPUs (AMD EPYC).", "pydefect, finite-size charge corrections, 17 runs: 2 to 4 s each on 4 vCPUs, summing to 45 s.", "Its runs, timed or not, include those on the perfect crystal, and any on an element, but not those behind its hull of competing phases."]}}